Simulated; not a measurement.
{"formula": "Hf3ZrO8", "space_group": "I-42m", "property": "point defect", "of": {"defect": "Co on Hf's site", "site": ["Hf", "4d", 0, 0.5, 0.25]}, "method": {"name": "HSE06 supercell at one k-point, with the atoms relaxed from where r²SCAN left them after a search in PBEsol, and corrected for its size, with r²SCAN's changes of energy in a larger supercell of 144 atoms", "program": "VASP 6.6.1, with our DFT code for the band gap and the permittivities, and pydefect 0.10.1 for the correction", "known_error": "Twelve levels of V to Ni in five semiconductors, none an oxide or halide, lay 0.2 eV too near the valence band on average and up to 0.75; those tests had no larger supercell and no relaxation in the hybrid."}, "notes": ["Where Co has a partly filled d or f shell, its levels are less sure, since its starting structures and spins are r²SCAN's, and a hybrid too can misplace such a shell.", "The remaining notes are on the crystal's structure and ground state.", "The gap in r²SCAN is typically 20 to 30% too narrow, by our tests."], "caution": "Some of these results are doubtful; see the notes after them.", "structure": {"cell": {"a": 5.067, "c": 10.419}, "sites": [["Hf", "2a", 0, 0, 0], ["Hf", "4d", 0, 0.5, 0.25], ["Zr", "2b", 0, 0, 0.5], ["O", "8i", 0.2487, 0.2487, 0.0985], ["O", "8i", 0.2498, 0.2498, 0.3478]], "relaxed_in": "r²SCAN", "starting_structure": "an ordered model of a disordered alloy, made by putting other elements into a structure from the Materials Project or the Crystallography Open Database and relaxing it with the learned potential PET-OMat"}, "values": {"host_band_gap_eV": 6.17, "stable_charges": [3, 2, -1, -2, -3], "further_charges_may_be_stable": true, "transition_levels": [{"charges": "+3/+2", "above_valence_band_eV": 1.23, "below_conduction_band_eV": 4.94}, {"charges": "+2/-1", "above_valence_band_eV": 1.32, "below_conduction_band_eV": 4.85}, {"charges": "-1/-2", "above_valence_band_eV": 1.96, "below_conduction_band_eV": 4.22}, {"charges": "-2/-3", "above_valence_band_eV": 5.68, "below_conduction_band_eV": 0.5}], "capture_of_a_carrier": {"charge_before": -1, "captures": "electron", "zero_phonon_line_eV": 4.22, "relaxation_energy_eV": 1.26, "mean_phonon_energy_meV": 63, "huang_rhys_factor": 20.1, "classical_barrier_to_nonradiative_capture_eV": 1.74, "emission_peak_if_radiative_eV": 2.96, "emission_width_at_300_K_eV": 0.72}}, "ground_state": {"method": "r²SCAN", "program": "our DFT code", "energy_above_hull_meV_per_atom": 43, "magnetic_order": "none"}, "notes_on_the_results": {"notes": ["Charges from +3 to −3 were calculated, in a supercell of 60 atoms whose images lie 9.6 Å apart. There, at one mean-value k-point, away from Γ, VASP relaxed 89 defect structures with PBEsol, and then, with r²SCAN, the best at each charge that the defect held. A relaxation stops, often at its first step in the second functional, once it is predicted to gain under 4 meV more in the first or 8 meV in the second, and that gain is counted. One that runs out of steps may have up to 50 meV left. The size correction (after Kumagai and Oba) uses a static permittivity of 17 to 129 by axis. Each of two sites of Hf had its own search through the charges. The numbers here are for the site Hf2, on which the defect costs least in r²SCAN, to within 0.05 eV, at a charge of 0.", "VASP then relaxed the perfect cell and seven of the defect's structures in HSE06, on the same lattice. The perfect cell's atoms hardly moved. The valence-band top is the perfect cell's highest level, moved by r²SCAN's step from its k-point to the true top. The gap of 6.17 eV is HSE06's by our DFT code on r²SCAN's structure, plus the 0.02 eV by which relaxing widened it at the cell's k-point. These values leave out spin–orbit coupling, which hardly changes the ground state's gap.", "With r²SCAN, VASP also relaxed the states that are stable or nearly so in a larger supercell, of 144 atoms whose images lie 11.9 Å apart, and corrected them likewise. That changed their energies by +0.28 eV at +3, +0.07 eV at +2, −0.04 eV at +1, +0.05 eV at 0, +0.06 eV at −1, +0.04 eV at −2 and +0.02 eV at −3. HSE06 wasn't run in that cell, and its energies at those charges are given the same changes. A still larger cell might move a level by up to as much again, either way.", "As the Fermi level rises through the gap, the defect's charge goes from +3 to +2, then −1, then −2, then −3. (+3/+2) lies 1.23 eV above the valence-band top and 4.94 eV below the conduction-band bottom. (+2/−1) lies 1.32 eV above the valence-band top and 4.85 eV below the conduction-band bottom. It takes more than one electron at once (negative U), and there the charge +1 lies 1.04 eV higher and 0 lies 0.44 eV higher. (−1/−2) lies 1.96 eV above the valence-band top and 4.22 eV below the conduction-band bottom. (−2/−3) lies 5.68 eV above the valence-band top and 0.50 eV below the conduction-band bottom.", "Counting from the valence-band top, the study from r²SCAN's energies, in HSE06's gap of 6.15 eV on r²SCAN's structure, has (+3/+2) at 1.17 eV; (+2/0) at 1.43 eV; (0/−1) at 1.54 eV; (−1/−2) at 2.39 eV; (−2/−3) at 5.35 eV.", "At a charge of −1, with four unpaired electrons and 82% of the atoms' spin on one Co, it has 4 O at 1.90 to 1.93 Å, where Hf had 8 O at 2.06 to 2.39 Å (of which 4 O are now 2.61 to 2.69 Å away). At a charge of −2, with three unpaired electrons and 93% of the atoms' spin on one Co, it has 6 O at 2.04 to 2.57 Å, where Hf had 8 O at 2.06 to 2.39 Å (of which 2 O are now 2.62 Å away). At a charge of −3, with two unpaired electrons and 94% of the atoms' spin on one Co, it has 4 O at 2.07 to 2.10 Å, where Hf had 8 O at 2.06 to 2.39 Å (of which 4 O are now 2.72 to 3.19 Å away), and lies 0.8 Å off the site. At a charge of +2, with one unpaired electron and 81% of the atoms' spin on one Co, it has 6 O at 1.76 to 1.98 Å, where Hf had 8 O at 2.06 to 2.39 Å (of which 2 O are now 2.74 to 3.03 Å away), and lies 0.3 Å off the site, and one O atom has moved 1.2 Å off its site. At a charge of +3, with two unpaired electrons and 86% of the atoms' spin on one Co and two O, it has 6 O at 1.72 to 2.56 Å, where Hf had 8 O at 2.06 to 2.39 Å (of which 2 O are now 2.72 to 3.06 Å away), and lies 0.7 Å off the site, and one O atom has moved 1.1 Å towards the defect's site.", "The defect's own relaxation in HSE06 gained 0.20 eV at +3, 0.10 eV at +2, 0.04 eV at +1, 0.02 eV at 0, 0.01 eV at −1, 0.02 eV at −2 and 0.03 eV at −3.", "At a charge of −1 the defect can capture an electron from the conduction-band bottom, which frees 4.22 eV. The atoms then move, by 2.7 amu^½ Å in mass-weighted distance, and give 1.26 eV to phonons, so the emission peaks at 2.96 eV. Of that relaxation, 0.46 eV is the correction for the cell's size, mostly for the ions' polarisation beyond it. The motion and its forces are only those within the cell. By the forces that set off that motion, the phonons' mean energy is 63 meV, and so the Huang–Rhys factor is 20. That makes the band 0.66 eV wide at half its height in the cold, and 0.72 eV at 300 K. The two states' parabolas cross 1.7 eV up, which is the classical barrier to capture without light. Any error in HSE06's gap passes into these energies. Stiff modes rule the phonons' mean energy, so the Huang–Rhys factor is a lower bound. This isn't the light of a transition within Co's own d or f shells, which wasn't calculated. In our one test, HSE06 put the emission of C in GaN 0.6 eV too low.", "The levels on the other site are only for information, and are from r²SCAN's energies in the first supercell, counted from HSE06's valence-band top. On Hf1 it costs as much in mid-gap, and has (+3/+2) at 1.21 eV; (+2/0) at 1.28 eV; (0/−1) at 1.56 eV; (−1/−2) at 2.42 eV; (−2/−3) at 5.52 eV.", "No charge more positive than +3 was calculated, though it may reach one, so a level may be missing. Only the nearest neighbours are listed, so longer bonds may be left out. An element's sites are numbered in the order in which the structure lists them.", "In the study in r²SCAN, the last electron at a charge of −3 is bound hardly more deeply, if at all, than one that traps itself in the perfect crystal, which gains 0.68 eV with its self-interaction avoided. So it may belong or pass to the host, and that charge may not be stable. HSE06 often makes so wide a gap too narrow, by a few tenths of an eV or, in the widest, by over 2 eV, so levels may lie further from one edge or both than is given, and one just inside the true gap may be missed."]}, "run_times": {"this_property": ["Our DFT code, HSE06 single point with band energies (12 atoms, 75 k-points, bands at 6 k-points): 74 s on 16 vCPUs (AMD EPYC).", "Our DFT code, r²SCAN single point with band energies (12 atoms, 147 k-points, bands at 4 k-points): 9 s on 4 vCPUs (AMD EPYC).", "Our DFT code, r²SCAN DFPT Γ-point phonons, permittivity and Born charges with their ground state (12 atoms, 75 k-points, further k-points of its own for the field's response): 20 s on 16 vCPUs (AMD EPYC).", "pydefect, finite-size charge corrections, 113 runs: 2 to 4 s each on 4 vCPUs, summing to 4.3 min.", "Its runs, timed or not, include those on the perfect crystal, and the semilocal search for the defect's structures."]}}